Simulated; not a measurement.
{"formula": "CrMnAs", "space_group": "F-43m", "property": "band gap", "method": {"name": "HSE06, without phonons or spin–orbit coupling", "program": "dft", "known_error": "In our tests HSE06 closed several narrow gaps, of up to 0.3 eV, and an optical one of 0.75 eV. A zero can also be false where the real crystal has a lower symmetry."}, "notes": ["The run keeps the crystal's symmetry, so it could miss a gap that needs orbitals or charges to order.", "The remaining notes are on the crystal's structure and ground state.", "r²SCAN puts the magnetic metals Cr, Fe and Co too low in energy beside many of their compounds, so one that has been made can seem unstable, most of all where that element is among its competing phases.", "r²SCAN can give a metal moments that are too large, or that the real one lacks, and can choose the wrong order.", "r²SCAN's large moments on Cr or Mn made several metals' volumes over 5% too large in our tests."], "caution": "The crystal's structure or ground state is in some doubt; see the notes after the results.", "structure": {"cell": {"a": 5.819}, "sites": [["Cr", "4a", 0, 0, 0], ["Mn", "4c", 0.25, 0.25, 0.25], ["As", "4b", 0.5, 0.5, 0.5]], "relaxed_in": "r²SCAN", "starting_structure": "a calculated one from the Open Quantum Materials Database"}, "values": {"band_gap_eV": 0.0}, "ground_state": {"method": "r²SCAN", "program": "dft", "energy_above_hull_meV_per_atom": 143, "band_gap_eV": 0.0, "magnetic_order": "ferrimagnetic"}, "notes_on_the_results": {"notes": ["Neither spin has a gap at the Fermi level in HSE06.", "The remaining notes are on the crystal's structure and ground state.", "Another structure of this formula, one from the Materials Project in space group P4/nmm, lies 115 meV per atom below the crystal."]}, "run_times": {"this_property": ["HSE06 single point with band energies (3 atoms, 7×7×7 k-mesh, bands at 4 k-points, spin-polarised): 17 s on 16 vCPUs (Intel Xeon).", "HSE06 single point (3 atoms, 7×7×7 k-mesh, spin-polarised): 11 s on 16 vCPUs (Intel Xeon).", "Together these used 7.5 vCPU-minutes."]}}